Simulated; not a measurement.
{"formula": "Ba2FeO4", "space_group": "I4/mmm", "property": "electric field gradients and quadrupole couplings", "method": {"name": "r²SCAN+U (U = 2.5 eV on Fe)", "program": "dft", "known_error": "In our tests on 74 crystals, none a known magnet or with a U, 83 quadrupole couplings lay typically 10% from the measured ones, but small ones can be far off, and in four salts with nearly degenerate d orbitals Fe's Mössbauer splittings were mostly 1.6 to 3 times too large."}, "notes": ["The gradients are for atoms at rest. Vzz is the tensor's principal value of largest size. A coupling is the size of eQVzz/h, for the isotope's tabulated quadrupole moment Q (Stone, IAEA, INDC(NDS)-0833, 2021). A site's number counts its element's sites in the structure's order.", "The gradients are those of the magnetic state, whose order, uneven filling of the orbitals or slight distortion can give a site a gradient or an asymmetry that the structure's symmetry forbids. Where it makes a site's atoms differ, the largest is given. An NQR line leaves out the hyperfine field of that order, which would split it.", "The remaining notes are on the crystal's structure and ground state.", "r²SCAN+U can choose the wrong magnetic order, or give one to a crystal that really has none."], "caution": "Some of these results are doubtful; see the notes after them.", "structure": {"cell": {"a": 4.017, "c": 13.054}, "sites": [["Ba", "4e", 0, 0, 0.3578], ["Fe", "2a", 0, 0, 0], ["O", "4c", 0, 0.5, 0], ["O", "4e", 0, 0, 0.1467]], "relaxed_in": "r²SCAN+U (U = 2.5 eV on Fe)", "starting_structure": "a calculated one from the Alexandria database"}, "values": {"sites": {"Ba": {"Vzz_1e21_V_per_m2": 1.01, "asymmetry": 0.0, "isotope": "137Ba", "quadrupole_coupling_size_MHz": 5.77, "highest_NQR_line_MHz": 2.88}, "Fe": {"Vzz_1e21_V_per_m2": -5.39, "asymmetry": 0.0}, "O1": {"Vzz_1e21_V_per_m2": 11.9, "asymmetry": 0.2, "Vzz_axis": "at right angles to c (towards a neighbouring Fe)", "isotope": "17O", "quadrupole_coupling_size_MHz": 7.34, "highest_NQR_line_MHz": 2.19}, "O2": {"Vzz_1e21_V_per_m2": 8.14, "asymmetry": 0.0, "Vzz_axis": "along c (towards a neighbouring Fe)", "isotope": "17O", "quadrupole_coupling_size_MHz": 5.04, "highest_NQR_line_MHz": 1.51}}}, "ground_state": {"method": "r²SCAN+U", "program": "dft", "energy_above_hull_meV_per_atom": 9, "magnetic_order": "ferromagnetic", "kind_of_order_is_decided_in_this_method": false}, "notes_on_the_results": {"notes": ["By Löwdin's projections, O1's p orbital along the axis of Vzz holds 1.51 electrons, and the two across it 1.74 each on average; O2's p orbital along the axis of Vzz holds 1.53 electrons, and the two across it 1.72 each on average. These counts move charge from anions to cations, so they compare only between sites with like neighbours, and to about 0.03 electron. In our tests such counts followed large changes of a gradient, but not always those of about 10%.", "At Ba and Fe, a coarser mesh of k-points may change the gradient by up to a quarter, or by 0.04 × 10²¹ V/m² where it is small.", "The remaining notes are on the crystal's structure and ground state.", "The crystal lies 9 meV per atom above another structure of this formula, one from our own calculations in space group Cmce.", "The magnetic order is undecided, since the lowest states are too close to rank with confidence.", "The Fe ions lie on a symmetry axis and, by a rough count from the net moment, may have their d level partly filled, and no run started from a Jahn–Teller distortion that alternates from ion to ion. So r²SCAN+U could have missed a gap that needs such a distortion, or an order of the orbitals or charges.", "The electrons with a U may settle in several states, and this is the lowest that a search found in this cell.", "The crystal comes out as a metal with its U, which suits insulators: a U favours moments, and an order of charges or orbitals that would open a gap can be missed."]}, "run_times": {"this_property": ["r²SCAN+U single point with electric field gradients, 2 runs (7 atoms, spin-polarised): 21 s (1,728 k-points) and 48 s (4,000 k-points) on 16 vCPUs (AMD EPYC).", "r²SCAN+U single point (7 atoms, 1,152 k-points, spin-polarised): 44 s on 4 vCPUs (AMD EPYC).", "Together these used 21 vCPU-minutes."]}}